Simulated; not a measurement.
{"formula": "TlBiMg2O6", "space_group": "R3", "property": "effective masses", "method": {"name": "r²SCAN without spin–orbit coupling or phonons, as the bare bands' conductivity masses, averaged over each edge's carriers at 300 K", "program": "The DFT code and BoltzTraP2 26.3.1", "known_error": "We have no test on bands as narrow as its holes', whose masses depend strongly on the functional, and whose real carriers often hop as small polarons, while in our tests the electrons' masses of 12 semiconductors were 8% off HSE06's."}, "notes": ["A carrier's mass is the harmonic mean over directions.", "The distance to the next band is the least at one k-point, among the states within 0.1 eV of the edge.", "Coordinates of k are in the reciprocal axes of the conventional cell.", "The remaining notes are on the crystal's structure and ground state.", "The gap in r²SCAN is typically 20 to 30% too narrow, by our tests."], "values": {"electron_mass_mₑ": 0.32, "electron_masses_by_direction_mₑ": {"in the ab plane": 0.31, "along c": 0.34}, "electron_density_of_states_mass_mₑ": 0.31, "effective_density_of_conduction_states_at_300_K_per_cm3": 4.3e+18, "conduction_bottom_at": "Γ", "distance_to_the_next_conduction_band_eV": 2.81, "hole_mass_mₑ": 3.3, "hole_masses_by_direction_mₑ": {"in the ab plane": 3.7, "along c": 2.8}, "hole_density_of_states_mass_mₑ": 6.1, "effective_density_of_valence_states_at_300_K_per_cm3": 3.7e+20, "valence_top_at": "near k = (0, 0, 0.43)", "distance_to_the_next_valence_band_eV": 0.0}, "structure": {"cell": {"a": 5.401, "c": 14.38}, "sites": [["Tl", "3a", 0, 0, 0], ["Bi", "3a", 0, 0, 0.486], ["Mg", "3a", 0, 0, 0.2769], ["Mg", "3a", 0, 0, 0.7823], ["O", "9b", 0.0089, 0.6966, 0.878], ["O", "9b", 0.0278, 0.3951, 0.0485]], "relaxed_in": "r²SCAN", "starting_structure": "a calculated one from the Alexandria database"}, "ground_state": {"method": "r²SCAN", "program": "dft", "energy_above_hull_meV_per_atom": 0, "magnetic_order": "none"}, "run_times": {"this_property": ["r²SCAN single point with band energies, 2 runs (10 atoms, 98 k-points): 8 s (bands at 1 k-point) and 12 s (bands at 74 k-points) on 4 vCPUs (Intel Xeon).", "r²SCAN single point with band energies, 4 runs (10 atoms, 98 k-points): from 7 s (bands at 262 k-points) to 17 s (bands at 320 k-points) on 16 vCPUs, summing to 44 s.", "BoltzTraP2, band interpolation and Boltzmann transport (10 atoms, 5 bands, 592 irreducible k-points): 7 s on 4 vCPUs (Intel Xeon).", "Together these used 14 vCPU-minutes."]}}